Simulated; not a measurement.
{"formula": "LiPuAs2", "space_group": "Pm", "property": "Bader charges", "method": {"name": "r²SCAN, with Bader's analysis of the density", "program": "our DFT code", "known_error": "In our tests on over 100 crystals, our DFT code's and VASP's mean charges of an element differed by 0.01 e in the median, and by about 0.3 e at most, in perchlorates, where our DFT code's match a calculation with all the electrons."}, "notes": ["Sites are numbered by element in the order of the structure's list, and are given only where an element's atoms differ by 0.05 e or more.", "A Bader charge is not an oxidation state: in a salt it's usually smaller, and in an alloy it also counts how the atoms share the space.", "Our own script averages the atoms' charges, and gives any maximum of the density on a bond between two like atoms of a non-metal or metalloid to those atoms.", "Electrons between the atoms, as in an electride, count as an atom's unless the density has a maximum there.", "The values leave out spin–orbit coupling.", "The remaining notes are on the crystal's structure and ground state.", "A partly filled 5f shell has several states in r²SCAN, and a calculation can end in one that is up to 0.1 eV per atom above the lowest, with another gap and another ranking of the magnetic orders. In our tests, r²SCAN's volumes for metals with moments on plutonium ran from 6% too small to 10% too large. An order of the 5f electrons can distort a crystal far more here than it really does: in our tests it strained a cubic one by 3.5%.", "The ground state's moments on plutonium are the spins alone, without the orbital moments that spin–orbit coupling brings. The real moments on plutonium, and their order, may be quite different, and in many such metals they vanish.", "DFT can miss strong correlation in the 5f bands of plutonium, so the real states at the Fermi level may be quite different.", "r²SCAN can give a metal moments that are too large, or that the real one lacks, and can choose the wrong order."], "caution": "The crystal's structure or ground state is in some doubt; see the notes after the results.", "structure": {"cell": {"a": 7.91, "b": 3.943, "c": 10.466, "beta": 90.74}, "sites": [["Li", "1a", 0, 0, 0], ["Li", "1a", 0.4985, 0, 0.0006], ["Li", "1b", 0.2486, 0.5, 0.9994], ["Li", "1b", 0.7491, 0.5, 0.0008], ["Pu", "1a", 0.2554, 0, 0.2717], ["Pu", "1a", 0.7552, 0, 0.272], ["Pu", "1b", 0.4969, 0.5, 0.7287], ["Pu", "1b", 0.9948, 0.5, 0.7279], ["As", "1a", 0.0193, 0, 0.4978], ["As", "1a", 0.2463, 0, 0.8366], ["As", "1a", 0.5181, 0, 0.4986], ["As", "1a", 0.7454, 0, 0.8386], ["As", "1b", 0.0014, 0.5, 0.1638], ["As", "1b", 0.2309, 0.5, 0.5018], ["As", "1b", 0.5012, 0.5, 0.1633], ["As", "1b", 0.7303, 0.5, 0.502]], "relaxed_in": "r²SCAN", "starting_structure": "a calculated one from the Alexandria database"}, "values": {"mean_charges_e": {"Li": 0.85, "Pu": 1.51, "As": -1.18}, "charges_of_unlike_sites_e": {"As1": -0.55, "As2": -1.82, "As3": -0.55, "As4": -1.82, "As5": -1.81, "As6": -0.55, "As7": -1.81, "As8": -0.55}, "mean_basin_volumes_Å3": {"Li": 3.5, "Pu": 21.5, "As": 28.3}}, "ground_state": {"method": "r²SCAN", "program": "our DFT code", "energy_above_hull_meV_per_atom": 0, "magnetic_order": "ferrimagnetic", "kind_of_order_is_decided_in_this_method": false}, "notes_on_the_results": {"notes": ["The remaining notes are on the crystal's structure and ground state.", "The crystal's structure is within 0.1 Å of space group P2_1/m.", "The crystal's relaxation began in space group P4/nmm with 8 atoms in the primitive cell, and didn't keep that symmetry.", "The magnetic order is undecided, since the lowest states are too close to rank with confidence. Its opposed Pu moments are equal, as in an antiferromagnet, and it counts as ferrimagnetic only because no symmetry relates their sites.", "Against the structure on which the magnetic orders were first compared, the lowest one's relaxation strains the crystal by up to 1.7% and shifts atoms by up to 0.16 Å.", "The ground state's bands, in r²SCAN, touch or overlap only slightly, and that functional can close a real gap.", "Spin–orbit coupling takes the ground state's density of states at the Fermi level from 0.13 to 0.39 per eV per atom."]}, "run_times": {"this_property": ["Our DFT code, r²SCAN single point with Bader charges (16 atoms, 280 k-points, spin-polarised): 12 min on 16 vCPUs (Intel Xeon)."]}}